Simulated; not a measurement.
{"formula": "LiZn(CO3)(OH)", "space_group": "Pmn2_1", "property": "point defect", "of": {"defect": "O vacancy", "site": ["O", "2a", 0, 0.5258, 0.9436]}, "method": {"name": "r²SCAN supercell at one k-point, searched from several starting structures in PBEsol, corrected for its size, and set against HSE06's band edges", "program": "VASP 6.6.1, with our DFT code for the band edges and the permittivity, and pydefect 0.10.1 for the correction", "known_error": "Seven anion vacancies' levels were 0.6 eV from measured ones on average; formation energies were 0.5 eV off for Schottky and Frenkel pairs, nearly all in halides, and a like calculation of neutral oxygen vacancies was 0.8 eV off."}, "notes": ["The remaining notes are on the crystal's structure and ground state.", "The gap in r²SCAN is typically 20 to 30% too narrow, by our tests."], "caution": "Some of these results are doubtful; see the notes after them.", "values": {"host_band_gap_eV": 5.92, "stable_charges": [2, 0], "further_charges_may_be_stable": true, "transition_levels": [{"charges": "+2/0", "above_valence_band_eV": 1.81, "below_conduction_band_eV": 4.11}], "formation_energy_with_fermi_level_at_valence_band_top_eV": {"+2": -1.67, "+1": 0.96, "0": 1.96}, "formation_energy_with_fermi_level_in_mid_gap_eV": 1.96, "growth_for_these_energies": {"favours_the_defect": "most", "chemical_potentials_from_elements_at_0_K_eV": {"O": -1.82}, "in_equilibrium_with": ["H₂ gas at 1000 K and 1 bar", "solid Li₂CO₃ from the Materials Project", "solid ZnCO₃ from the Materials Project", "solid ZnO from the Materials Project"]}, "opposite_growth": {"chemical_potentials_from_elements_at_0_K_eV": {"O": -1.1}, "in_equilibrium_with": ["O₂ gas at 1000 K and 1 bar"], "adds_to_formation_energy_eV": 0.72}}, "structure": {"cell": {"a": 3.305, "b": 5.292, "c": 9.531}, "sites": [["Li", "2a", 0, 0.1668, 0], ["Zn", "2a", 0, 0.4295, 0.338], ["H", "2a", 0, 0.6283, 0.029], ["C", "2a", 0, 0.9413, 0.2715], ["O", "2a", 0, 0.1485, 0.1996], ["O", "2a", 0, 0.5258, 0.9436], ["O", "2a", 0, 0.728, 0.2079], ["O", "2a", 0, 0.9549, 0.4061]], "relaxed_in": "r²SCAN", "starting_structure": "a calculated one from the Open Quantum Materials Database"}, "ground_state": {"method": "r²SCAN", "program": "our DFT code", "energy_above_hull_meV_per_atom": 0, "magnetic_order": "none"}, "notes_on_the_results": {"notes": ["Charges from +2 to 0 were calculated, in a supercell of 96 atoms whose images lie 10.6 Å apart. There, at one mean-value k-point, away from Γ, VASP relaxed seven defect structures with PBEsol, and then, with r²SCAN, the best at each charge that the defect held. A relaxation stops, often at its first step in the second functional, once it is predicted to gain under 4 meV more in the first or 8 meV in the second, and that gain is counted. One that runs out of steps may have up to 50 meV left. The size correction (after Kumagai and Oba) uses a static permittivity of 4.6 to 7.7 by axis. Of three sites it is on the one that is lowest at a charge of +2, by 0.72 and 0.82 eV in PBEsol. Its other charges were started only there, and on another site its levels may differ. Of the four sites that O has, only three were calculated.", "Aligned by the mean electrostatic potential, HSE06's valence-band top lies 0.94 eV below r²SCAN's, and its conduction-band bottom 0.46 eV above r²SCAN's, whose gap is 4.52 eV with the supercell's settings. Unless it is said below, a deep level stays put while those edges move, so its depth changes by that edge's shift.", "The level (+2/0) takes more than one electron at once (negative U), and there the charge +1 lies 0.82 eV higher.", "At a charge of +2, one H atom nearby moves 1.0 Å away from the site, and then has 1 O at 0.97 Å. At a charge of 0, one H atom nearby moves 1.2 Å, into the empty site, and then has 2 Zn at 1.66 Å.", "No run was made at a negative charge, since the search stops where PBEsol shows no level of the defect's own for more electrons, so such a state isn't ruled out.", "H₂ and O₂ are taken as no richer than at 1000 K and 1 bar, and all else is at 0 K. With the Fermi level less than 0.83 eV above the valence-band top its energy is below zero, so it would form until it had pushed the Fermi level back.", "Only the nearest neighbours are listed, so longer bonds may be left out. HSE06 often makes so wide a gap too narrow, by a few tenths of an eV or, in the widest, by over 2 eV, so levels may lie further from one edge or both than is given, and one just inside the true gap may be missed. The edges' error also passes into the formation energies of charged states, and of those with a shallow or localised carrier."]}, "run_times": {"this_property": ["Our DFT code, r²SCAN single point (16 atoms, 60 k-points): 9 s on 4 vCPUs (Intel Xeon).", "Our DFT code, HSE06 single point with band energies (16 atoms, 30 k-points, bands at 3 k-points): 36 s on 16 vCPUs (AMD EPYC).", "Our DFT code, r²SCAN single point with band energies (16 atoms, 150 k-points, bands at 4 k-points): 14 s on 4 vCPUs (Intel Xeon).", "Our DFT code, r²SCAN DFPT Γ-point phonons, permittivity and Born charges with their ground state (16 atoms, 60 k-points, further k-points of its own for the field's response): 35 s on 16 vCPUs (AMD EPYC).", "pydefect, finite-size charge corrections, 8 runs: 2 to 4 s each on 4 vCPUs (AMD EPYC), summing to 25 s.", "Its runs, timed or not, include those on the perfect crystal, and any on an element, but not those behind its hull of competing phases."]}}